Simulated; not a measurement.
{"series": "Binding of L, with a charge of −1, to give Co(III) with 4 × L, at a net charge of −1", "what_changes": "the ligand L", "about": "These values are gathered from the members' own records, and the series may have further members that aren't given here. A pair of members is compared in the methods that have both. The methods disagree on it if two put it in opposite orders, each by more than any stated margin, and it's otherwise too close to tell if one is within that margin. Signs are counted likewise. A percentage is null where the mean size is within the margin. Agreement between methods doesn't show that they're right.", "quantities": [{"quantity": "log₁₀ K of binding, with no outer waters", "methods_and_checks": ["Single points in def2-TZVPD and SMD water, with any CCSD(T) in a local approximation (DLPNO) and near its basis limit, on B3LYP-D4's structures and vibrations of the lowest forms that a learned potential proposed, at 25 °C. Each species' form was chosen by ωB97M-V, allowing for outer waters, and so needn't be its lowest without them, or in another method. Against 553 binding constants that were measured, or follow from measured constants, ωB97M-V's values with no outer waters were 9.3 powers of ten off on average (185% of their mean size), with a mean error of +9.3. The other methods' average misses were: PBE0-D3(BJ) 10.0, r²SCAN-D4 10.1, LC-ωPBE-D3(BJ) 10.4, CCSD(T) 9.1 (on 188). Between like-charged cases that differ only in the ion or the ligand, the 2741 changes were off by 121% of their measured mean size, and 93% of the 1754 of a power of ten or more had the right sign. Within one oxidation state, the 2708 changes were off by 120% of their measured mean size, and 93% of the 1736 of a power of ten or more had the right sign. The check of ωB97M-V, whose marks were 2 powers of ten, 50% and 85%, was missed."], "members": [{"member": "chloride, as Cl⁻", "note": "[CoCl₃(H₂O)₃] + Cl⁻ ⇌ [CoCl₄(H₂O)₂]⁻ + H₂O. For [CoCl₄(H₂O)₂]⁻: Its closed shell is unstable: letting the spins polarise lowers PBE0's energy by 0.01 eV in a small basis, but the energies are the closed shell's. Its record lists a doubt.", "ωB97M-V": 4.0, "PBE0-D3(BJ)": 4.7, "r²SCAN-D4": 4.9, "LC-ωPBE-D3(BJ)": 4.5, "CCSD(T)": 5.5}, {"member": "fluoride, as F⁻", "note": "[CoF₃(H₂O)₃] + F⁻ ⇌ [CoF₄(H₂O)₂]⁻ + H₂O.", "ωB97M-V": 12.7, "PBE0-D3(BJ)": 12.5, "r²SCAN-D4": 13.4, "LC-ωPBE-D3(BJ)": 11.7, "CCSD(T)": 13.5}], "agreement": {"margin": 0.5, "all methods": {"on_each_member's_sign": {"agree": 2, "disagree": 0}, "on_each_pair's_order": {"agree": 1, "disagree": 0}}, "PBE0-D3(BJ) against ωB97M-V": {"on_each_member's_sign": {"agree": 2, "disagree": 0}, "on_each_pair's_order": {"agree": 1, "disagree": 0}, "mean_difference": 0.25, "mean_absolute_difference_as_percent_of_the_mean_size": 5.4, "mean_absolute_difference_in_changes_between_members_as_percent_of_their_mean_size": 10.3}, "r²SCAN-D4 against ωB97M-V": {"on_each_member's_sign": {"agree": 2, "disagree": 0}, "on_each_pair's_order": {"agree": 1, "disagree": 0}, "mean_difference": 0.8, "mean_absolute_difference_as_percent_of_the_mean_size": 9.6, "mean_absolute_difference_in_changes_between_members_as_percent_of_their_mean_size": 2.3}, "LC-ωPBE-D3(BJ) against ωB97M-V": {"on_each_member's_sign": {"agree": 2, "disagree": 0}, "on_each_pair's_order": {"agree": 1, "disagree": 0}, "mean_difference": -0.25, "mean_absolute_difference_as_percent_of_the_mean_size": 9.0, "mean_absolute_difference_in_changes_between_members_as_percent_of_their_mean_size": 17.2}, "CCSD(T) against ωB97M-V": {"on_each_member's_sign": {"agree": 2, "disagree": 0}, "on_each_pair's_order": {"agree": 1, "disagree": 0}, "mean_difference": 1.15, "mean_absolute_difference_as_percent_of_the_mean_size": 13.8, "mean_absolute_difference_in_changes_between_members_as_percent_of_their_mean_size": 8.0}}}, {"quantity": "the product's shortest bond from the centre to that ligand, in Å", "methods_and_checks": ["B3LYP-D4 in C-PCM water, with no outer waters. Each species' form was chosen by ωB97M-V, allowing for outer waters, and so needn't be its lowest without them, or in another method."], "members": [{"member": "chloride, as Cl⁻", "note": "In [CoCl₄(H₂O)₂]⁻. For [CoCl₄(H₂O)₂]⁻: Its closed shell is unstable: letting the spins polarise lowers PBE0's energy by 0.01 eV in a small basis, but the energies are the closed shell's.", "B3LYP-D4": 2.249}, {"member": "fluoride, as F⁻", "note": "In [CoF₄(H₂O)₂]⁻.", "B3LYP-D4": 1.837}]}]}